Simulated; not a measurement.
{"formula": "Mg3Ru2IrSn3", "space_group": "P-62m", "property": "electric field gradients and quadrupole couplings", "method": {"name": "r²SCAN", "program": "dft", "known_error": "These runs use's own PAW data, which differ from the ground state's."}, "notes": ["The gradients are for atoms at rest. Vzz is the tensor's principal value of largest size. A coupling is the size of eQVzz/h, for the isotope's tabulated quadrupole moment Q (Stone, IAEA, INDC(NDS)-0833, 2021).", "Spin–orbit coupling is left out, which can move the gradients at and beside Ir and Sn. In our tests it moved some heavy elements' by next to nothing, and Bi's in Bi₂Se₃ by over half."], "caution": "Some of these results are doubtful; see the notes after them.", "structure": {"cell": {"a": 7.477, "c": 3.251}, "sites": [["Mg", "3f", 0.2755, 0, 0], ["Ru", "2c", "1/3", "2/3", 0], ["Ir", "1b", 0, 0, 0.5], ["Sn", "3g", 0.6217, 0, 0.5]], "relaxed_in": "r²SCAN", "starting_structure": "a calculated one from the Alexandria database"}, "values": {"sites": {"Mg": {"Vzz_1e21_V_per_m2": -1.54, "asymmetry": 0.12, "isotope": "25Mg", "quadrupole_coupling_size_MHz": 7.41, "highest_NQR_line_MHz": 2.22}, "Ru": {"Vzz_1e21_V_per_m2": 4.82, "asymmetry": 0.0, "isotope": "101Ru", "quadrupole_coupling_size_MHz": 53.6, "highest_NQR_line_MHz": 16.1}, "Ir": {"Vzz_1e21_V_per_m2": 17.9, "asymmetry": 0.0, "Vzz_axis": "along c", "isotope": "191Ir", "quadrupole_coupling_size_MHz": 353, "highest_NQR_line_MHz": 176}, "Sn": {"Vzz_1e21_V_per_m2": 11.7, "asymmetry": 0.14}}}, "ground_state": {"method": "r²SCAN", "program": "dft", "energy_above_hull_meV_per_atom": 113, "magnetic_order": "none"}, "notes_on_the_results": {"notes": ["By Löwdin's projections in the DFT code, Ir's d orbitals hold 8.58 electrons, and dxy + dx²−y² − (dxz + dyz)/2 − dz² is +0.09, with z along the axis of Vzz. These counts move charge from anions to cations, so they compare only between sites with like neighbours, and to about 0.03 electron. A positive imbalance makes Vzz more positive, but uneven p orbitals, which aren't counted, often outweigh it.", "The gradient at Ir is less sure than the known error says.", "At Mg, Ru and Sn, a coarser mesh of k-points may change the gradient by up to a quarter, or by 0.04 × 10²¹ V/m² where it is small."]}, "run_times": {"this_property": ["r²SCAN single point with electric field gradients (9 atoms, 3,025 k-points): 67 s on 4 vCPUs (Intel Xeon).", "r²SCAN single point with electric field gradients on a coarser k-mesh as a check (9 atoms, 1,620 k-points): 56 s on 4 vCPUs (Intel Xeon).", "r²SCAN single point (9 atoms, 735 k-points): 74 s on 4 vCPUs (Intel Xeon).", "Together these used 13 vCPU-minutes."]}}